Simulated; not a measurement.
{"formula": "CaYRh", "space_group": "I4mm", "property": "magnetic ground state among collinear orders", "method": {"name": "r²SCAN+rVV10", "program": "dft", "known_error": "On metals with no moment on V to Ni or in an f shell in our tests, it told rightly whether a magnet has a net moment or is an antiferromagnet in 4 of 7, gave moments to 7 of 18 that have no magnetic order, and made weak magnets' moments several times too large. Its competing phases and elements may have used any of our builds. Put on one zero, their energies agreed within 0.13 meV per atom in nine of ten, but about one magnetic run in fifty ended in another state."}, "notes": ["The moments are spins alone, and a site's is that within a sphere whose radius is about 0.4 of its atom's shortest bond."], "caution": "Some of these results are doubtful; see the notes after them.", "values": {"magnetic_order": "ferromagnetic", "kind_of_order_is_decided_in_this_method": false, "net_moment_μB_per_formula_unit": 0.09, "magnetisation_T": 0.014, "site_moments_μB": {"Rh": 0.08}, "spin_polarisation_at_fermi_level_percent": -27, "list_of_orders": [{"order": "parallel spins", "energy_meV_per_magnetic_atom": 0}, {"order": "no moments", "energy_meV_per_magnetic_atom": 4.1}]}, "structure": {"cell": {"a": 3.416, "c": 13.204}, "sites": [["Ca", "2a", 0, 0, 0], ["Y", "2a", 0, 0, 0.2543], ["Rh", "2a", 0, 0, 0.6406]], "relaxed_in": "r²SCAN+rVV10", "starting_structure": "a calculated one from the Alexandria database"}, "ground_state": {"method": "r²SCAN+rVV10", "program": "dft", "energy_above_hull_meV_per_atom": 124}, "notes_on_the_results": {"notes": ["By their coarse meshes of k-points, the list's energies can be several meV off.", "The polarisation is averaged over about 0.1 eV, and is negative since it favours the minority spin.", "The magnetic order is undecided, since the lowest states are too close to rank with confidence. The values are for one of them. DFT often gives a metal weak moments that the real one lacks, so this one's may not be real.", "This is the lowest state found from five collinear starts. The list's distances and energies, per Rh, are from rougher runs with fewer k-points, on the structure relaxed from parallel spins. With the two compared states relaxed and with the full k-points, the best other state lies 3.2 meV per Rh higher."]}}